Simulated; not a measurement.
{"formula": "LiMn3F7", "space_group": "Cmcm", "property": "relaxed structure and formation energy", "method": {"name": "r²SCAN+U (U = 1.7 eV on Mn)", "program": "dft", "known_error": "On oxides and halides with a U in our tests, it missed measured formation enthalpies by 0.03 eV per atom and volumes by 1% on average. Its competing phases and elements may have used any of our builds. Put on one zero, their energies agreed within 0.13 meV per atom in nine of ten, but about one magnetic run in fifty ended in another state."}, "notes": ["A learned potential took the relaxation's first steps, and DFT finished it. No distortion of lower symmetry was looked for, except any that an order of spins or orbitals brings, so the crystal may be unstable against one.", "The hull is built from a list of measured and predicted phases of these elements, in the same method. Most of those were relaxed by a learned potential and then loosely by DFT, which in a few left the potential's cell as it was.", "The energies of the metals with a U, and of O₂, F₂ and Cl₂, each have a shift that is fitted to measured formation enthalpies.", "In our tests on fluorides of Cr and Co, the method favoured the metal's higher valence by about 0.2 eV per metal atom, which bears on the energy above the hull.", "A label such as Mn1 counts that element's sites, in the structure's order.", "The formation energy is relative to bcc Li, Mn's fitted energy and F₂'s fitted energy.", "Our list of phases has no other structure of this formula, so none was compared.", "Its gap is called direct or indirect in the zone of the magnetic cell, which is twice as large as the crystal's primitive cell and folds its bands.", "In our tests on five chlorides and bromides, the gap in r²SCAN with a U was up to 1.5 eV too narrow. We have tested no fluoride, whose gap may be several eV too narrow.", "r²SCAN+U can choose the wrong magnetic order, or give one to a crystal that really has none."], "caution": "Some of these results are doubtful; see the notes after them.", "structure": {"cell": {"a": 7.282, "b": 10.038, "c": 6.999}, "sites": [["Li", "4a", 0, 0, 0], ["Mn", "4b", 0, 0.5, 0], ["Mn", "8g", 0.2251, 0.2289, 0.25], ["F", "4c", 0, 0.0917, 0.25], ["F", "4c", 0, 0.3724, 0.25], ["F", "4c", 0, 0.6375, 0.25], ["F", "16h", 0.23, 0.1254, 0.5277]], "relaxed_in": "r²SCAN+U (U = 1.7 eV on Mn)", "before_relaxation": {"source": "a calculated one from the Alexandria database", "space_group": "Cmcm", "cell": {"a": 7.406, "b": 10.195, "c": 7.096}, "sites": [["Li", "4a", 0, 0, 0], ["Mn", "4b", 0, 0.5, 0], ["Mn", "8g", 0.2256, 0.23, 0.25], ["F", "4c", 0, 0.0945, 0.25], ["F", "4c", 0, 0.3733, 0.25], ["F", "4c", 0, 0.6384, 0.25], ["F", "16h", 0.2309, 0.1255, 0.5271]]}}, "values": {"formation_energy_eV_per_atom": -2.931, "energy_above_hull_meV_per_atom": 64, "band_gap_eV": 3.86, "gap_is_direct": false, "least_direct_gap_eV": 3.88, "density_g_per_cm3": 3.96, "volume_Å3_per_atom": 11.63, "magnetic_order": "antiferromagnetic", "kind_of_order_is_decided_in_this_method": true, "net_moment_μB_per_formula_unit": 0.0, "dimensions_of_bonding": 3, "is_polar": false, "nearest_neighbours_Å": {"Li–F": 1.98, "Mn–F": 2.14}, "neighbours": {"Li": "6 F (2 at 1.98 and 4 at 2.10 Å) [LiF₆ octahedron, angles 74 to 106°]", "Mn1": "8 F (2 at 2.17, 2 at 2.23 and 4 at 2.34 Å) [MnF₈ cube]", "Mn2": "7 F at 2.14 to 2.20 Å", "F1": "2 Li at 1.98 Å and 2 Mn at 2.14 Å", "F2": "4 Mn (2 at 2.17 and 2 at 2.18 Å)", "F3": "4 Mn (2 at 2.20 and 2 at 2.23 Å)", "F4": "1 Li at 2.10 Å and 3 Mn (1 at 2.16, 1 at 2.20 and 1 at 2.34 Å)"}, "shortest_distances_of_other_pairs_Å": {"Mn–Mn": 3.28, "Li–Mn": 3.32, "Li–Li": 3.5}, "lowest_mixture_of_other_formulas": [{"formula": "MnF2", "space_group": "P4_2/mnm", "share_of_atoms": 0.818, "formation_energy_eV_per_atom": -2.953, "structure_is_from": "the Materials Project"}, {"formula": "LiF", "space_group": "Fm-3m", "share_of_atoms": 0.182, "formation_energy_eV_per_atom": -3.182, "structure_is_from": "the Materials Project"}], "energy_above_that_mixture_meV_per_atom": 64}, "notes_on_the_results": {"notes": ["Through its 6 F, Li shares edges with 6 Mn, and corners with 2 Li (Li–F–Li 124°) and 4 Mn. Through its 8 F, Mn1 shares edges with 2 Li and 10 Mn. Through its 7 F, Mn2 shares edges with 2 Li and 7 Mn, and corners with 2 Li and 1 Mn.", "The relaxed crystal is itself among the listed phases, one from Alexandria.", "In rougher runs, whose k-points may differ, another magnetic order lies only 2.8 meV per Mn above the one that is given, and has a gap in r²SCAN+U that is about 0.3 eV narrower.", "Occupations of the d shells' natural orbitals, out of 1 for each spin, with U = 1.7 eV on Mn: Mn1, majority 1.00 × 5 and minority 0.06, 0.05, 0.04, 0.02 × 2; Mn2, majority 1.00 × 5 and minority 0.06 × 2, 0.05, 0.02 × 2."]}, "run_times": {"relaxation_and_ground_state": ["The learned potential PET-OMat, first guess at the structure, which DFT may not use (22 atoms): 5 s on 4 vCPUs (AMD EPYC).", "r²SCAN+U single point, 5 runs (22 atoms, 48 k-points, spin-polarised): from 16 s to 25 s (light settings) on 4 vCPUs (Intel Xeon), summing to 93 s.", "r²SCAN+U single point, 20 runs (spin-polarised): from 7 s (22 atoms, 48 k-points, light settings) to 39 s (22 atoms, 144 k-points) on 16 vCPUs (Intel Xeon), summing to 5.7 min.", "r²SCAN+U relaxation, 2 runs (22 atoms, spin-polarised): 12 s (48 k-points, 5 steps) and 32 s (144 k-points, 4 steps) on 16 vCPUs (Intel Xeon).", "r²SCAN+U single point with band energies, 2 runs (44 atoms, 72 k-points, spin-polarised): 51 s (bands at 15 k-points) and 60 s (bands at 42 k-points) on 16 vCPUs (Intel Xeon).", "Together these used 2.3 vCPU-hours."]}}